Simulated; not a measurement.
{"formula": "Rb6Si10O23", "space_group": "P-62m", "property": "orbital make-up of the electronic states", "method": {"name": "r²SCAN, with Löwdin's projections of the states", "program": "our DFT code", "known_error": "In our tests on 61 crystals, our DFT code and VASP agreed within 0.05 eV on a centre and 1 point on a share nine times in ten, but another choice of orbitals often changes a share by 10 to 60% of itself, and typically moves a centre by 0.1 eV, or by 0.3 for an early metal's d and 0.7 for a metal's p."}, "notes": ["Our DFT code projects the states on free atoms' orbitals, made orthogonal by Löwdin's method, and our own script averages over energy, so counts and shares are approximate.", "A shell's centre is the mean energy of the middle 80% of its filled states, over all its element's atoms, and its marks are the means around their 10% and 90% points. Its count includes its share of the bonds, so a formally empty shell has one too.", "What a shell has below the lowest energy that is counted, as in the 2s bands of N, O and F, is left out, so its count can be short.", "Energies are from the valence-band top, and states are counted down to −12 eV, or −17 for Rb 4p. A shell may have gaps between its marks, so its centre is a mean and needn't be a level. Weight in a distant band can pull a mark far out, and the centre too.", "The shares of the highest filled and the lowest empty state are means over any states that are degenerate with them. Those within 0.3 eV can differ, since a flatter band nearby can outweigh that state.", "These states are calculated without spin–orbit coupling, which would split Rb 4p.", "The remaining notes are on the crystal's structure and ground state.", "A real form can lie above another if it is made at high pressure or temperature. DFT can also misrank two forms, as r²SCAN puts rutile above anatase, and hcp Co above bcc.", "The gap in r²SCAN is typically 20 to 30% too narrow, by our tests."], "caution": "Some of these results are doubtful; see the notes after them.", "structure": {"cell": {"a": 9.551, "c": 8.225}, "sites": [["Rb", "3f", 0.2387, 0, 0], ["Rb", "3g", 0.2525, 0, 0.5], ["Si", "4h", "1/3", "2/3", 0.1956], ["Si", "6i", 0.6037, 0, 0.3025], ["O", "2c", "1/3", "2/3", 0], ["O", "3g", 0.6166, 0, 0.5], ["O", "6i", 0.752, 0, 0.2219], ["O", "12l", 0.1502, 0.5706, 0.2603]], "relaxed_in": "r²SCAN", "starting_structure": "a calculated one from the Materials Project"}, "values": {"filled_shells": {"Rb 4p": {"electrons_per_atom": 6.0, "centre_eV": -9.1, "lower_mark_eV": -9.5, "upper_mark_eV": -8.6}, "Si 3p": {"electrons_per_atom": 0.9, "centre_eV": -5.11, "lower_mark_eV": -8.2, "upper_mark_eV": -1.4}, "O 2p": {"electrons_per_atom": 5.2, "centre_eV": -3.1, "lower_mark_eV": -7.4, "upper_mark_eV": -0.4}}, "shares_within_0.3_eV_of_the_valence_band_top_percent": {"O 2p": 94, "Si 3p": 3, "the rest": 3}, "shares_within_0.3_eV_of_the_conduction_band_bottom_percent": {"O 2p": 2, "Si 3p": 1, "the rest": 97}, "shares_of_the_highest_filled_state_percent": {"O 2p": 94, "Si 3p": 3, "the rest": 3}, "shares_of_the_lowest_empty_state_percent": {"the rest": 99}}, "ground_state": {"method": "r²SCAN", "program": "our DFT code", "energy_above_hull_meV_per_atom": 19, "magnetic_order": "none"}, "notes_on_the_results": {"notes": ["The highest energy at which Rb 4p holds most of the states is −8.57 eV, with no empty range between that and the next filled states.", "The rest of the states lies in shells that aren't named, such as most elements' outer s, or in no orbital, as between the atoms. At the conduction-band bottom it is so large that the named shells are a poor description. Most metals' empty p shells aren't projected on, so their neighbours' counts and shares take in part of that weight.", "The remaining notes are on the crystal's structure and ground state.", "Another structure of this formula, a measured one (COD 1528018) in space group Amm2, lies 19 meV per atom below the crystal."]}, "run_times": {"this_property": ["Our DFT code, r²SCAN single point with density of states (39 atoms, 3×3×3 k-mesh, 7×7×7 k-mesh for the density of states): 74 s on 16 vCPUs (AMD EPYC)."]}}